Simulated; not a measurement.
{"formula": "AlF3", "space_group": "R-3c", "property": "point defect", "of": {"defect": "interstitial Fe"}, "method": {"name": "HSE06 supercell at one k-point, with the atoms relaxed from where r²SCAN left them after a search in PBEsol, and corrected for its size, with r²SCAN's changes of energy in a larger supercell of 152 atoms", "program": "VASP 6.6.1, with our DFT code for the band gap and the permittivities, and pydefect 0.10.1 for the correction", "known_error": "Twelve levels of V to Ni in five semiconductors, none an oxide or halide, lay 0.2 eV too near the valence band on average and up to 0.75; those tests had no larger supercell and no relaxation in the hybrid. This method failed a later check on impurities of many sorts, though it would have passed without the cases in Ge. It missed 11 of 52 measured levels, and we allowed at most a fifth. With each missed one put at a band edge, it was off by 17% of the gap on average, and a guess of mid-gap by 24%. That leaves out 54 more, which it hadn't settled or hadn't been run for. Of the 33 in hosts other than Ge it missed 2, and was off by 9%, against that guess's 24%."}, "notes": ["Charges from +4 to −4 were calculated, in a supercell of 64 atoms whose images lie 9.8 Å apart. There, at one mean-value k-point, away from Γ, VASP relaxed 55 defect structures with PBEsol, and then, with r²SCAN, the best at each charge that the defect held. A relaxation stops, often at its first step in the second functional, once it is predicted to gain under 4 meV more in the first or 8 meV in the second, and that gain is counted. One that runs out of steps may have up to 50 meV left. The size correction (after Kumagai and Oba) uses a static permittivity of 4.7 to 4.9 by axis.", "The remaining notes are on the crystal's structure and ground state.", "The gap of a halide in r²SCAN is typically 25 to 35% too narrow, by our tests."], "caution": "Some of these results are doubtful; see the notes after them.", "structure": {"cell": {"a": 4.884, "c": 12.482}, "sites": [["Al", "6b", 0, 0, 0], ["F", "18e", 0.4136, 0, 0.25]], "relaxed_in": "r²SCAN", "starting_structure": "a measured one from the Crystallography Open Database"}, "values": {"host_band_gap_eV": 10.52, "stable_charges": [3, 2, 1, -1, -3], "transition_levels": [{"charges": "+3/+2", "above_valence_band_eV": 1.56, "below_conduction_band_eV": 8.96}, {"charges": "+2/+1", "above_valence_band_eV": 6.2, "below_conduction_band_eV": 4.33}, {"charges": "+1/-1", "above_valence_band_eV": 9.04, "below_conduction_band_eV": 1.48}, {"charges": "-1/-3", "above_valence_band_eV": 10.39, "below_conduction_band_eV": 0.13}], "capture_of_a_carrier": {"charge_before": 1, "captures": "hole", "zero_phonon_line_eV": 6.2, "relaxation_energy_eV": 1.45, "mean_phonon_energy_meV": 69, "huang_rhys_factor": 21.0, "classical_barrier_to_nonradiative_capture_eV": 3.88, "emission_peak_if_radiative_eV": 4.74, "emission_width_at_300_K_eV": 0.8}}, "ground_state": {"method": "r²SCAN", "program": "our DFT code", "energy_above_hull_meV_per_atom": 0, "magnetic_order": "none"}, "notes_on_the_results": {"notes": ["VASP then relaxed the perfect cell and nine of the defect's structures in HSE06, on the same lattice. The perfect cell's atoms moved by up to 0.01 Å, which gained 0.01 eV, and the defect's structures were given the same moves beforehand. The valence-band top is the perfect cell's highest level, moved by r²SCAN's step from its k-point to the true top. The gap of 10.52 eV is HSE06's by our DFT code on r²SCAN's structure, plus the 0.01 eV by which relaxing widened it at the cell's k-point.", "With r²SCAN, VASP also relaxed the states that are stable or nearly so in a larger supercell, of 152 atoms whose images lie 12.5 Å apart, and corrected them likewise. That changed their energies by +0.33 eV at +3, 0.00 eV at +2, −0.02 eV at +1, −0.08 eV at 0, −0.34 eV at −1, −0.26 eV at −2 and −0.78 eV at −3. HSE06 wasn't run in that cell, and its energies at those charges are given the same changes. A still larger cell might move a level by up to as much again, either way.", "As the Fermi level rises through the gap, the defect's charge goes from +3 to +2, then +1, then −1, then −3. (+3/+2) lies 1.56 eV above the valence-band top and 8.96 eV below the conduction-band bottom. (+2/+1) lies 6.20 eV above the valence-band top and 4.33 eV below the conduction-band bottom. (+1/−1) lies 9.04 eV above the valence-band top and 1.48 eV below the conduction-band bottom. It takes more than one electron at once (negative U), and there the charge 0 lies 0.46 eV higher. (−1/−3) lies 10.39 eV above the valence-band top and 0.13 eV below the conduction-band bottom. It takes more than one electron at once (negative U), and there the charge −2 lies 0.53 eV higher.", "Counting from the valence-band top, the study from r²SCAN's energies, in HSE06's gap of 10.51 eV on r²SCAN's structure, has (+3/+2) at 1.92 eV; (+2/+1) at 5.97 eV; (+1/−1) at 9.04 eV; (−1/−3) at 10.40 eV.", "At a charge of +2, with four unpaired electrons and 96% of the atoms' spin on one Fe, it has 6 F at 2.03 to 2.28 Å. At a charge of +1, with three unpaired electrons and 98% of the atoms' spin on one Fe, it has 6 F at 2.11 to 2.40 Å. At a charge of +3, with five unpaired electrons and 89% of the atoms' spin on one Fe, it has 6 F at 1.84 to 2.10 Å, and one Al atom has moved 2.0 Å away from it. At a charge of −1, with three unpaired electrons and 96% of the atoms' spin on one Fe, it has 3 F at 2.02 to 2.24 Å and 2 Al at 2.34 Å, and one F atom has moved 1.3 Å away from it. At a charge of −3, with three unpaired electrons and 95% of the atoms' spin on one Fe, it has 4 F at 2.06 to 2.43 Å and 2 Al at 2.28 to 2.32 Å, and one F atom has moved 2.5 Å away from it.", "The defect's own relaxation in HSE06 gained 0.05 eV at +4, 0.01 eV at +3, 0.01 eV at +2, 0.02 eV at +1, 0.01 eV at 0, 0.03 eV at −1, 0.03 eV at −2, 0.02 eV at −3 and 0.03 eV at −4.", "At a charge of +1 the defect can capture a hole from the valence-band top, which frees 6.20 eV. The atoms then move, by 1.5 amu^½ Å in mass-weighted distance, and give 1.45 eV to phonons, so the emission peaks at 4.74 eV. Of that relaxation, 0.71 eV is the correction for the cell's size, mostly for the ions' polarisation beyond it. The motion and its forces are only those within the cell. By the forces that set off that motion, the phonons' mean energy is 69 meV, and so the Huang–Rhys factor is 21. That makes the band 0.74 eV wide at half its height in the cold, and 0.80 eV at 300 K. The two states' parabolas cross 3.9 eV up, which is the classical barrier to capture without light. Any error in HSE06's gap passes into these energies. Stiff modes rule the phonons' mean energy, so the Huang–Rhys factor is a lower bound. This isn't the light of a transition within Fe's own d or f shells, which wasn't calculated. In our one test, HSE06 put the emission of C in GaN 0.6 eV too low.", "At a charge of −4 at least one starting structure didn't settle, or rearranged the whole cell, and is left out. Where Fe has a partly filled d or f shell, its levels are less sure, since its starting structures and spins come from semilocal functionals, and a hybrid too can misplace such a shell. That near the conduction-band bottom, and at so high a charge, (−1/−3) may not lie in the gap at all, given the error of the correction for the cell's size.", "Only its likeliest places were calculated, so a lower one may have been missed. At a charge of +3 and −3 it has pushed one Al so far that it may have taken that atom's site, and left that atom as the interstitial. The two may then cost less apart. Only the nearest neighbours are listed, so longer bonds may be left out.", "In r²SCAN another spin lay about as low at a charge of −3. The hybrid may not have been run with that spin, so such a charge may be more stable than it seems here.", "HSE06 often makes so wide a gap too narrow, by a few tenths of an eV or, in the widest, by over 2 eV, so levels may lie further from one edge or both than is given, and one just inside the true gap may be missed.", "The functionals r²SCAN and HSE06 agree that this defect can turn positive (a donor level) or negative (an acceptor level), and that it is stable at a charge of +3, +2, +1, −1 and −3. A level counts here however deep it is, and needn't dope the crystal. The defect has no settled list of charges in DD-RSH-CAM. Of the levels that can be compared, (+3/+2) differs most: r²SCAN and HSE06 put it 18% and 15% of the way up their gaps, and differ by 3% of the gap. Levels that aren't settled in DD-RSH-CAM are left out of this comparison, and the functionals may differ more on those. These results aren't independent: each hybrid starts from r²SCAN's structures and spins and tries no other charge, and r²SCAN takes HSE06's band edges."]}, "run_times": {"this_property": ["Our DFT code, r²SCAN single point (8 atoms, 5×5×5 k-mesh): 4 s on 4 vCPUs (AMD EPYC).", "Our DFT code, HSE06 single point with band energies (8 atoms, 4×4×4 k-mesh, bands at 1 k-point): 8 s on 16 vCPUs (AMD EPYC).", "Our DFT code, r²SCAN single point with band energies (8 atoms, 6×6×6 k-mesh, bands at 4 k-points): 4 s on 4 vCPUs (AMD EPYC).", "Our DFT code, r²SCAN DFPT Γ-point phonons, permittivity and Born charges with their ground state (8 atoms, 5×5×5 k-mesh, further k-points of its own for the field's response): 8 s on 16 vCPUs (AMD EPYC).", "pydefect, finite-size charge corrections, 75 runs: 1 to 4 s each on 4 vCPUs, summing to 3.1 min.", "Its runs, timed or not, include those on the perfect crystal, and the semilocal search for the defect's structures."]}}